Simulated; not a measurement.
{"formula": "V4GaAl", "space_group": "P4/mmm", "property": "Bader charges", "method": {"name": "r²SCAN, with Bader's analysis of the density", "program": "our DFT code", "known_error": "In our tests on over 100 crystals, our DFT code's and VASP's mean charges of an element differed by 0.01 e in the median, and by about 0.3 e at most, in perchlorates, where our DFT code's match a calculation with all the electrons."}, "notes": ["Sites are numbered by element in the order of the structure's list, and are given only where an element's atoms differ by 0.05 e or more.", "A Bader charge is not an oxidation state: in a salt it's usually smaller, and in an alloy it also counts how the atoms share the space.", "Our own script averages the atoms' charges, and gives any maximum of the density on a bond between two like atoms of a non-metal or metalloid to those atoms.", "Electrons between the atoms, as in an electride, count as an atom's unless the density has a maximum there."], "caution": "The crystal's structure or ground state is in some doubt; see the notes after the results.", "structure": {"cell": {"a": 3.138, "c": 8.552}, "sites": [["V", "2g", 0, 0, 0.319], ["V", "2h", 0.5, 0.5, 0.175], ["Ga", "1a", 0, 0, 0], ["Al", "1d", 0.5, 0.5, 0.5]], "relaxed_in": "r²SCAN", "starting_structure": "a calculated one from the Open Quantum Materials Database"}, "values": {"mean_charges_e": {"V": 0.22, "Ga": -0.78, "Al": -0.08}, "charges_of_unlike_sites_e": {"V1": 0.14, "V2": 0.29}, "mean_basin_volumes_Å3": {"V": 13.1, "Ga": 16.9, "Al": 14.8}}, "ground_state": {"method": "r²SCAN", "program": "our DFT code", "energy_above_hull_meV_per_atom": 65, "magnetic_order": "antiferromagnetic"}, "notes_on_the_results": {"notes": ["The remaining notes are on the crystal's structure and ground state.", "DFT often gives a metal weak moments that the real one lacks, so this one's may not be real."]}, "run_times": {"this_property": ["Our DFT code, r²SCAN single point with Bader charges (6 atoms, 968 k-points, spin-polarised): 79 s on 4 vCPUs (AMD EPYC)."]}}